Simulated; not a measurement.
{"formula": "AgCuCdSiSe4", "space_group": "I-4", "property": "point defect", "of": {"defect": "Ag vacancy"}, "method": {"name": "HSE06 supercell at one k-point, with the atoms held where r²SCAN left them after a search in PBEsol, and corrected for its size", "program": "VASP 6.6.1, with our DFT code for the band gap and the permittivities, and pydefect 0.10.1 for the correction"}, "notes": ["Charges from +1 to −1 were calculated, in a supercell of 48 atoms whose images lie 10.8 Å apart. There, at one mean-value k-point, away from Γ, VASP relaxed six defect structures with PBEsol, and then, with r²SCAN, the best at each charge that the defect held. A relaxation stops, often at its first step in the second functional, once it is predicted to gain under 4 meV more in the first or 8 meV in the second, and that gain is counted. One that runs out of steps may have up to 50 meV left. The size correction (after Kumagai and Oba) uses a static permittivity of 10.1 to 11.6 by axis.", "A shallow level's depth isn't the hybrid's own, since the model takes its mass and permittivity from the study in r²SCAN.", "The remaining notes are on the crystal's structure and ground state.", "r²SCAN puts Cu's and Ag's filled d levels too high, so such a compound's gap is typically 0.6 to 1.1 eV too narrow, and can close."], "caution": "Some of these results are doubtful; see the notes after them.", "values": {"host_band_gap_eV": 1.37, "stable_charges": [0, -1], "transition_levels": [{"charges": "0/-1", "above_valence_band_eV": 0.07, "below_conduction_band_eV": 1.3, "kind": "shallow acceptor"}]}, "structure": {"cell": {"a": 5.832, "c": 11.269}, "sites": [["Ag", "2a", 0, 0, 0], ["Cu", "2b", 0, 0, 0.5], ["Cd", "2c", 0, 0.5, 0.25], ["Si", "2d", 0, 0.5, 0.75], ["Se", "8g", 0.2054, 0.2622, 0.6265]], "relaxed_in": "r²SCAN", "starting_structure": "a calculated one from the Open Quantum Materials Database"}, "ground_state": {"method": "r²SCAN", "program": "our DFT code", "energy_above_hull_meV_per_atom": 12, "magnetic_order": "none"}, "notes_on_the_results": {"notes": ["VASP then ran HSE06 on two of the defect's structures and on the perfect cell, with the atoms held. Those are the states that were stable in r²SCAN or might become so, and the hybrid hasn't tested any other charge. The valence-band top is the perfect cell's highest level, moved by r²SCAN's step from its k-point to the true top, and the gap of 1.4 eV is HSE06's by our DFT code.", "As the Fermi level rises through the gap, the defect's charge goes from 0 to −1. (0/−1) is shallow: no deeper state of its hole was found, and a hydrogen-like model with a calculated band mass of 0.66 free-electron masses binds it by roughly 0.073 eV. No positive state was found to be stable in the gap.", "Counting from the valence-band top, the study from r²SCAN's energies, in the same gap, has (0/−1) shallow, about 0.073 eV from the valence-band top by a hydrogen-like model.", "At a charge of −1, its 4 nearest Se (at first 2.63 Å away) move about 0.2 Å inwards.", "In HSE06 some of the charge is in a band at a charge of 0, so that state is left out.", "These further numbers aren't settled. A state at a charge of 0 isn't counted, since some of the charge is in a band. If it is counted, then by HSE06's own states, at 0 and −1, (0/−1) lies 0.15 eV above the valence-band top. The energy of so spread a hole depends on the cell. At its one k-point, the perfect crystal's highest filled level lies 0.09 eV below the valence-band top, and the hole gains up to 0.11 eV by exchange with itself."], "on_the_method": {"known_error": "This sort of defect wasn't checked systematically, but donors' levels deeper than 0.1 eV were 0.3 eV from measured ones on average, and anion vacancies' 0.5 eV."}}, "run_times": {"this_property": ["Our DFT code, r²SCAN single point (8 atoms, 4×4×4 k-mesh): 8 s on 4 vCPUs (AMD EPYC).", "Our DFT code, HSE06 single point with band energies (8 atoms, 75 k-points, bands at 1 k-point): 58 s on 16 vCPUs (AMD EPYC).", "Our DFT code, r²SCAN single point with band energies (8 atoms, 5×5×5 k-mesh, bands at 4 k-points): 15 s on 4 vCPUs (AMD EPYC).", "Our DFT code, r²SCAN DFPT Γ-point phonons, permittivity and Born charges with their ground state (8 atoms, 200 k-points, further k-points of its own for the field's response): 75 s on 16 vCPUs (AMD EPYC).", "pydefect, finite-size charge corrections, 6 runs: 2 to 3 s each on 4 vCPUs (AMD EPYC), summing to 16 s.", "Its runs, timed or not, include those on the perfect crystal, and the semilocal search for the defect's structures."]}}